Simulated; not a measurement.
{"formula": "Ba2CuO3", "space_group": "Immm", "property": "a calculation that gave no result", "of": {"calculation": "the electrons' response", "settings": {"functional": "hse06"}}, "method": {"name": "the electrons' response in HSE06, for the crystal as relaxed in r²SCAN", "program": "dft"}, "notes": ["The remaining notes are on the crystal's structure and ground state.", "r²SCAN can choose the wrong magnetic order, or give one to a crystal that really has none."], "caution": "The crystal's structure or ground state is in some doubt; see the notes after the results.", "structure": {"cell": {"a": 3.802, "b": 4.105, "c": 13.09}, "sites": [["Ba", "4i", 0, 0, 0.3544], ["Cu", "2a", 0, 0, 0], ["O", "2d", 0.5, 0, 0.5], ["O", "4i", 0, 0, 0.1469]], "relaxed_in": "r²SCAN", "starting_structure": "a calculated one from the Materials Project"}, "ground_state": {"method": "r²SCAN", "program": "dft", "energy_above_hull_meV_per_atom": 0, "magnetic_order": "antiferromagnetic"}, "notes_on_the_results": {"notes": ["A run's moments differed from the expected ones, in size or in sign, so it was set aside.", "The remaining notes are on the crystal's structure and ground state.", "Without a U, the gap in r²SCAN of a compound with moments on an open d shell can be several times too narrow."]}, "run_times": {"this_calculation": ["HSE06 single point (12 atoms, 36 k-points, spin-polarised): 2.5 min on 16 vCPUs (AMD EPYC).", "HSE06 DFPT permittivity and Born charges with their ground state (12 atoms, 36 k-points, spin-polarised): 29 min on 16 vCPUs (Intel Xeon).", "Together these used 8.5 vCPU-hours."]}}